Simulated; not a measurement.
{"formula": "ScCoAl", "space_group": "P-62m", "property": "optical response and colour of a metal", "method": {"name": "r²SCAN", "program": "dft", "known_error": "In our tests on 21 metals, its reflectance near 633 nm missed the measured one by 4 percentage points in the median, but by 19 to 28 in copper, TiN and AuAl₂, and in an earlier test by 38 in VN."}, "notes": ["The spectrum is that of independent particles, without local fields or spin–orbit coupling. The free electrons' damping isn't calculated, but taken as 0.1 eV. The transitions between bands are smeared by 0.1 eV, and their lifetimes, which would smooth peaks and dips, are left out.", "A reflectance is a flat surface's at normal incidence, and the colour is that of its mirror reflection in daylight. They and ε are means over polarisations. The film is free-standing and has that mean ε, and the sunlight is AM1.5G. The sphere is far smaller than the wavelength, and a value for a range is a mean over photon energy. The dip is the lowest clear local minimum from 390 to 750 nm, and its place is only rough.", "These are the figures of the magnetic order that is given, and can change much with that order. The plasma energy and colour can be far off if the moments are false.", "The lowest plasmon is taken as the first energy at which ε₁ rises through zero with an ε₂ under 2, or under 5 if that zero is sharp. The strongest peak of energy loss can lie far higher. Over 8 eV ε₁ often grazes zero, so the plasmon can be many eV wide, and another zero could have counted. Its energy hasn't been tested against measurement.", "The remaining notes are on the crystal's structure and ground state.", "r²SCAN puts the magnetic metals Cr, Fe and Co too low in energy beside many of their compounds, so one that has been made can seem unstable, most of all where that element is among its competing phases.", "r²SCAN can give a metal moments that are too large, or that the real one lacks, and can choose the wrong order."], "caution": "The crystal's structure or ground state is in some doubt; see the notes after the results.", "structure": {"cell": {"a": 6.806, "c": 3.504}, "sites": [["Sc", "3f", 0.409, 0, 0], ["Co", "1a", 0, 0, 0], ["Co", "2d", "1/3", "2/3", 0.5], ["Al", "3g", 0.7526, 0, 0.5]], "relaxed_in": "r²SCAN", "starting_structure": "a calculated one from the Open Quantum Materials Database"}, "values": {"unscreened_plasma_energy_of_free_electrons_eV": 2.41, "least_unscreened_plasma_energy_over_polarisations_eV": 2.0, "polarisation_of_plasmon_and_onset": "along c", "lowest_plasmon_eV": 15.16, "interband_onset_eV": null, "reflectance_percent": {"450 nm": 57, "550 nm": 57, "633 nm": 53, "650 nm": 51}, "permittivity_at_633_nm": {"ε1": 5.6, "ε2": 23}, "dip_in_reflectance": {"wavelength_nm": 670, "reflectance_percent": 50}, "interband_ε2": {"0.5 eV": 82, "0.75 eV": 73, "1 eV": 38, "1.25 eV": 30, "1.5 eV": 27, "2 eV": 24, "3 eV": 14, "5 eV": 6.0}, "colour_CIELAB": {"L*": 80, "a*": -2, "b*": 0, "C*": 2}, "sunlight_absorbed_by_an_opaque_piece_percent": 40, "daylight_through_a_10_nm_film_percent": 18, "width_of_hyperbolic_range_eV": 0.0, "absorption_of_a_small_sphere_in_water_um2_per_um3": {"400 to 700 nm": 14, "700 to 1350 nm": 5.0}, "mean_interband_ε2_from_800_to_2500_nm": 50}, "ground_state": {"method": "r²SCAN", "program": "dft", "energy_above_hull_meV_per_atom": 70, "magnetic_order": "antiferromagnetic"}, "notes_on_the_results": {"notes": ["The free electrons' plasma energy is 2.41 eV (2.0 across c and 3.1 along c). The plasmon is given for light polarised along c, where the crystal conducts best. That polarisation's ε₁ first rises through zero at 0.43 eV, but with an ε₂ of 47 that is too damped to count as a plasmon. The lowest zero that is sharp, or has little loss, is the plasmon at 15.16 eV.", "Up to 8 eV, the mean ε₂ of the transitions between bands has a local peak of 98 at 0.6 eV. For light polarised along c, the ε₂ of the transitions between bands is already over 1 at 0.3 eV, the lowest energy that is looked at, so no onset is given. A clear window, in which it stays under 1 just above the plasmon, is looked for only where the plasmon lies under 5 eV.", "At 633 nm, depending on the polarisation, it reflects 51% across c and 56% along c, a contrast of 5 points.", "Between 0.5 and 5 eV, a small sphere of it in water absorbs with its most prominent peak at 1.78 eV, where its cross-section for each volume is 9.5 μm² per μm³ and ε is 0.05 + 17i for the polarisation that absorbs most. By 5 eV that cross-section has risen further, to 83. The sphere's plasmon needs ε₁ near −3.5 and a small ε₂.", "From 0.67 eV to 1.77 eV, ε₁ is negative for one polarisation and positive for another, and that is the widest of several such stretches. But to count as hyperbolic it has to be larger in size than ε₂ in both, and no such range is 0.05 eV wide. Within that stretch it comes nearest at 1.20 eV, where ε is −14 + 31i across c and 17 + 37i along c.", "The remaining notes are on the crystal's structure and ground state.", "Another structure of this formula, one from the Materials Project in space group Amm2, lies 32 meV per atom below the crystal."]}, "run_times": {"this_property": ["r²SCAN single point with independent-particle optics (9 atoms, 896 k-points, 121 bands, k·p interpolation between the k-points, spin-polarised): 71 s on 16 vCPUs (Intel Xeon)."]}}